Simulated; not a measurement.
{"formula": "Ti4C3As", "space_group": "P6_3/mmc", "property": "plasma frequency and Fermi velocity", "method": {"name": "r²SCAN", "program": "The DFT code and BoltzTraP2 26.3.1", "known_error": "In our tests on 28 metals, its plasma frequencies missed the measured ones by 13% in the median and were mostly too high, most of all in the magnets Fe and FeSn, at 1.7 and 2.6 times the measured."}, "notes": ["BoltzTraP2 interpolated the bands from 96 irreducible k-points. The sums over the Fermi surface are at 300 K, without spin–orbit coupling. The plasma frequency is Drude's, unscreened. All electrons are taken to have one mean free path λ, which isn't calculated. Correlations that make electrons heavier are left out."], "structure": {"cell": {"a": 3.136, "c": 21.914}, "sites": [["Ti", "4e", 0, 0, 0.1633], ["Ti", "4f", "1/3", "2/3", 0.0545], ["C", "2a", 0, 0, 0], ["C", "4f", "1/3", "2/3", 0.6146], ["As", "2c", "1/3", "2/3", 0.25]], "relaxed_in": "r²SCAN", "starting_structure": "a calculated one from the Open Quantum Materials Database"}, "values": {"plasma_frequency_eV": 3.33, "rms_fermi_velocity_1e5_m_per_s": 3.28, "resistivity_times_mean_free_path_1e-16_ohm_m2": 16.3, "lowest_plasma_frequency_eV": 3.29, "highest_plasma_frequency_eV": 3.35, "resistivity_times_mean_free_path_along_best_axis_1e-16_ohm_m2": 15.9, "resistivity_times_mean_free_path_along_worst_axis_1e-16_ohm_m2": 17.3}, "ground_state": {"method": "r²SCAN", "program": "dft", "energy_above_hull_meV_per_atom": 2, "magnetic_order": "none"}, "notes_on_the_results": {"notes": ["The plasma frequency is 3.35 eV in the ab plane and 3.29 along c, with a root mean square of 3.33. On their own k-mesh, these sums have 0.46 states per eV and atom at the Fermi level.", "The resistivity times λ is 15.9 × 10⁻¹⁶ Ω m² in the ab plane and 17.3 along c, with a harmonic mean of 16.3."]}, "run_times": {"this_property": ["r²SCAN single point with band energies, 3 runs (16 atoms, 294 k-points): from 7 s (bands at 96 k-points) to 19 s (bands at 320 k-points) on 16 vCPUs (AMD EPYC), summing to 34 s.", "BoltzTraP2, band interpolation and Boltzmann transport, 2 runs (16 atoms, 8 bands): 4 s (54 irreducible k-points) and 5 s (96 irreducible k-points) on 4 vCPUs (AMD EPYC).", "Together these used 9.7 vCPU-minutes."]}}